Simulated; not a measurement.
{"formula": "Rb2TlVCl6", "space_group": "P2_1/m", "property": "relaxed structure and formation energy", "method": {"name": "r²SCAN+U+rVV10 (U = 1 eV on V)", "program": "our DFT code", "known_error": "On oxides and halides with a U in our tests, it missed measured formation enthalpies by 0.03 eV per atom and volumes by 2% on average. Its competing phases and elements may have used any of our builds. Put on one zero, their energies agreed within 0.13 meV per atom in nine of ten, but about one magnetic run in fifty ended in another state."}, "notes": ["A learned potential took the relaxation's first steps, and DFT finished it. No distortion of lower symmetry was looked for, except any that an order of spins or orbitals brings, so the crystal may be unstable against one.", "The values with spin–orbit coupling rest on a further run, with no atom moved and the spins started along c. All the others leave it out. In our tests on six compounds, our DFT code and VASP differed by 0.01 eV per atom on average in the coupling's effect on the formation energy.", "The hull is built from a list of measured and predicted phases of these elements, in the same method. Most of those were relaxed by a learned potential and then loosely by DFT, which in a few left the potential's cell as it was.", "The energies of the metals with a U, and of O₂, F₂ and Cl₂, each have a shift that is fitted to measured formation enthalpies.", "A label such as Rb1 counts that element's sites, in the structure's order.", "The formation energy is relative to bcc Rb, hcp Tl, V's fitted energy and Cl₂'s fitted energy.", "Our list of phases has no other structure of this formula, so none was compared.", "In our tests on five chlorides and bromides, the gap in r²SCAN with a U was up to 1.5 eV too narrow.", "r²SCAN+U+rVV10 can choose the wrong magnetic order, or give one to a crystal that really has none.", "With a U, an order of the d orbitals can distort a crystal far more than it really does."], "caution": "Some of these results are doubtful; see the notes after them.", "values": {"formation_energy_eV_per_atom": -1.75, "energy_above_hull_meV_per_atom": 32, "band_gap_eV": 1.62, "gap_is_direct": true, "least_direct_gap_eV": 1.62, "density_g_per_cm3": 3.6, "volume_Å3_per_atom": 29.48, "magnetic_order": "antiferromagnetic", "kind_of_order_is_decided_in_this_method": false, "net_moment_μB_per_formula_unit": 0.0, "formation_energy_with_spin_orbit_eV_per_atom": -1.732, "band_gap_with_spin_orbit_eV": 1.61, "dimensions_of_bonding": 3, "is_polar": false, "nearest_neighbours_Å": {"V–Cl": 2.38, "Tl–Cl": 2.98, "Rb–Cl": 3.27}, "neighbours": {"Rb1": "9 Cl at 3.28 to 3.60 Å", "Rb2": "11 Cl at 3.27 to 3.81 Å", "Tl": "6 Cl at 2.98 to 3.16 Å", "V": "6 Cl at 2.38 to 2.41 Å [VCl₆ octahedron]", "Cl1, Cl2 and Cl4": "1 V at 2.38 to 2.40 Å, 1 Tl at 2.98 to 3.16 Å and 3 Rb at 3.27 to 3.60 Å", "Cl3": "1 V at 2.41 Å, 1 Tl at 3.04 Å and 4 Rb at 3.32 to 3.81 Å"}, "shortest_distances_of_other_pairs_Å": {"Rb–Tl": 4.0}, "lowest_mixture_of_other_formulas": [{"formula": "Rb3V2Cl9", "space_group": "P6_3/mmc", "share_of_atoms": 0.467, "formation_energy_eV_per_atom": -1.888, "structure_is_by_analogy": true}, {"formula": "Rb3VCl6", "space_group": "P2_1/c", "share_of_atoms": 0.333, "formation_energy_eV_per_atom": -2.007, "structure_is_by_analogy": true}, {"formula": "TlCl", "space_group": "Pm-3m", "share_of_atoms": 0.2, "formation_energy_eV_per_atom": -1.158, "structure_is_from": "the Materials Project"}], "energy_above_that_mixture_meV_per_atom": 32}, "structure": {"cell": {"a": 7.9, "b": 7.128, "c": 10.653, "beta": 100.58}, "sites": [["Rb", "2e", 0.1841, 0.25, 0.053], ["Rb", "2e", 0.2333, 0.25, 0.5138], ["Tl", "2e", 0.6801, 0.25, 0.2208], ["V", "2e", 0.7913, 0.25, 0.7223], ["Cl", "2e", 0.7678, 0.25, 0.943], ["Cl", "2e", 0.8161, 0.25, 0.5012], ["Cl", "4f", 0.0155, 0.0164, 0.7641], ["Cl", "4f", 0.4207, 0.5104, 0.3177]], "relaxed_in": "r²SCAN+U+rVV10 (U = 1 eV on V)", "before_relaxation": {"source": "a calculated one from the Alexandria database", "space_group": "Pmmn", "origin_choice": 2, "cell": {"a": 7.289, "b": 10.825, "c": 8.309}, "sites": [["Rb", "4e", 0.25, 0.0307, 0.1921], ["Tl", "2a", 0.25, 0.25, 0.6979], ["V", "2b", 0.25, 0.75, 0.7949], ["Cl", "4e", 0.25, 0.5279, 0.7952], ["Cl", "4f", 0.5138, 0.25, 0.4038], ["Cl", "4f", 0.5212, 0.25, 0.9947]]}}, "notes_on_the_results": {"notes": ["The lowest orders that were compared lie within 1 meV per magnetic atom of each other, so in this method the crystal would order only below about 10 K, if at all, unless other pairs of spins couple more strongly.", "The crystal's relaxation moved far from the starting structure.", "The crystal's relaxation began in space group Pmmn with 20 atoms in the primitive cell, and didn't keep that symmetry.", "Through its 6 Cl, Tl shares corners with 6 V. Through its 6 Cl, V shares corners with 6 Tl. That count leaves out Rb.", "The magnetic order is undecided, since the lowest states are too close to rank with confidence.", "The gap depends on the order: in r²SCAN+U+rVV10 and on the same k-points, another state, with a net moment of 2.0 μB per formula unit, has a gap that is 0.07 eV narrower.", "Occupations of the d shells' natural orbitals, out of 1 for each spin, with U = 1 eV on V: V, majority 0.99 × 2, 0.29 × 2, 0.13 and minority 0.23 × 2, 0.09, 0.07 × 2.", "The electrons with a U may settle in several states, and this is the lowest that a search found in this cell. The orbitals with a U have less symmetry than the starting structure, and the atoms were free to follow.", "The band gap is direct, at the zone-boundary point k = (0, 0.5, 0). Here k is in the reciprocal axes of the conventional cell."]}, "run_times": {"relaxation_and_ground_state": ["The learned potential PET-OMat, first guess at the structure, which DFT may not use (20 atoms): 8 s on 4 vCPUs (Intel Xeon).", "Our DFT code, r²SCAN+U+rVV10 single point, 24 runs (spin-polarised): from 10 s (20 atoms, 24 k-points) to 84 s (20 atoms, 72 k-points) on 16 vCPUs (Intel Xeon), summing to 11 min.", "Our DFT code, r²SCAN+U+rVV10 single point, 3 runs (20 atoms, light settings): from 15 s (18 k-points) to 72 s (12 k-points, spin-polarised) on 4 vCPUs (Intel Xeon), summing to 2.6 min.", "Our DFT code, r²SCAN+U+rVV10 search for the lowest filling of the orbitals, 3 runs (20 atoms, spin-polarised, light settings): from 2.0 min (6 k-points) to 10 min (4 k-points) on 4 vCPUs (Intel Xeon), summing to 19 min.", "Our DFT code, r²SCAN+U+rVV10 relaxation, 3 runs (20 atoms, spin-polarised): from 22 s (18 k-points, 2 steps) to 70 s (24 k-points, 10 steps) on 16 vCPUs (Intel Xeon), summing to 2.1 min.", "Our DFT code, r²SCAN+U+rVV10 single point with band energies, 3 runs (20 atoms, spin-polarised): from 23 s (12 k-points, bands at 12 k-points) to 99 s (72 k-points, bands at 68 k-points) on 16 vCPUs (Intel Xeon), summing to 2.9 min.", "Our DFT code, r²SCAN+U+rVV10+SOC single point with band energies (20 atoms, 12 k-points, bands at 12 k-points): 26 s on 16 vCPUs (Intel Xeon).", "Together these used 5.8 vCPU-hours."]}}